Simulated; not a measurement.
{"formula": "Sc6Cu16Al7", "space_group": "Fm-3m", "property": "relaxed structure and formation energy", "method": {"name": "r²SCAN", "program": "dft", "known_error": "On alloys and other crystals with few anions or none in our tests, it missed measured formation enthalpies by 0.05 eV per atom and volumes by 1.5% on average. Its competing phases and elements may have used any of our builds. Put on one zero, their energies agreed within 0.13 meV per atom in nine of ten, but about one magnetic run in fifty ended in another state."}, "notes": ["A learned potential took the relaxation's first steps, and DFT finished it. No distortion of lower symmetry was looked for, except any that an order of spins or orbitals brings, so the crystal may be unstable against one.", "The hull is built from a list of measured and predicted phases of these elements, in the same method. Most of those were relaxed by a learned potential and then loosely by DFT, which in a few left the potential's cell as it was.", "In our tests the cohesive energies of 22 transition metals missed by 0.4 eV per atom on average, and a compound carries its elements' errors in proportion.", "The states at the Fermi level are averaged over about 0.1 eV.", "A label such as Cu1 counts that element's sites, in the structure's order.", "The formation energy is relative to hcp Sc (ferromagnetic in r²SCAN, unlike the real metal; the moments lower that metal by about 40 meV per Sc atom), fcc Cu and fcc Al.", "Our list of phases has no other structure of this formula, so none was compared."], "caution": "Some of these results are doubtful; see the notes after them.", "values": {"formation_energy_eV_per_atom": -0.404, "energy_above_hull_meV_per_atom": 0, "cohesive_energy_eV_per_atom": 4.25, "band_gap_eV": 0.0, "states_at_fermi_level_per_eV_per_atom": 0.39, "unenhanced_sommerfeld_coefficient_mJ_per_K2_per_mol_of_atoms": 0.91, "density_g_per_cm3": 5.82, "volume_Å3_per_atom": 14.52, "magnetic_order": "ferromagnetic", "kind_of_order_is_decided_in_this_method": false, "net_moment_μB_per_formula_unit": 1.04, "dimensions_of_bonding": 3, "is_polar": false, "nearest_neighbours_Å": {"Cu–Al": 2.43, "Sc–Cu": 2.84}, "neighbours": {"Sc": "8 Cu (4 at 2.84 and 4 at 2.92 Å), 4 Al at 3.01 Å and 4 Sc at 3.57 Å [1 more Al at 3.43 Å]", "Cu1": "4 Al (1 at 2.48 and 3 at 2.61 Å), 6 Cu (3 at 2.62 and 3 at 2.87 Å) and 3 Sc at 2.84 Å", "Cu2": "3 Al at 2.43 Å, 6 Cu (3 at 2.62 and 3 at 2.65 Å) and 3 Sc at 2.92 Å [icosahedron]", "Al1": "8 Cu at 2.48 Å [cube]", "Al2": "8 Cu (4 at 2.43 and 4 at 2.61 Å) and 4 Sc at 3.01 Å [icosahedron]"}, "lowest_mixture_of_other_formulas": [{"formula": "ScCu2Al", "space_group": "Fm-3m", "share_of_atoms": 0.759, "formation_energy_eV_per_atom": -0.435, "structure_is_from": "the Materials Project"}, {"formula": "Cu3Al", "space_group": "Pmmn", "share_of_atoms": 0.138, "formation_energy_eV_per_atom": -0.199, "structure_is_from": "the Materials Project"}, {"formula": "ScCu4Al", "space_group": "F-43m", "share_of_atoms": 0.103, "formation_energy_eV_per_atom": -0.309, "structure_is_by_analogy": true}], "energy_above_that_mixture_meV_per_atom": -15}, "structure": {"cell": {"a": 11.899}, "sites": [["Sc", "24e", 0.288, 0, 0], ["Cu", "32f", 0.1205, 0.1205, 0.1205], ["Cu", "32f", 0.3286, 0.3286, 0.3286], ["Al", "4a", 0, 0, 0], ["Al", "24d", 0, 0.25, 0.25]], "relaxed_in": "r²SCAN", "before_relaxation": {"source": "a guess, made by putting other elements into another crystal's structure, and relaxing or resizing it with learned potentials", "space_group": "Fm-3m", "cell": {"a": 11.909}, "sites": [["Sc", "24e", 0.287, 0, 0], ["Cu", "32f", 0.1209, 0.1209, 0.1209], ["Cu", "32f", 0.3284, 0.3284, 0.3284], ["Al", "4a", 0, 0, 0], ["Al", "24d", 0, 0.25, 0.25]]}}, "notes_on_the_results": {"notes": ["The relaxed crystal is itself among the listed phases, one built by analogy with a form of Tm₆Cu₁₆Al₇.", "The magnetic order is undecided, since a rougher run with opposed spins, which are slight within the atomic spheres, ended near or below parallel spins and wasn't followed up. DFT often gives a metal weak moments that the real one lacks, so this one's may not be real."]}, "run_times": {"relaxation_and_ground_state": ["The learned potential PET-MAD, first guess at the structure, which DFT may not use (29 atoms): 11 s on 4 vCPUs (AMD EPYC).", "r²SCAN single point, 2 runs (29 atoms): 20 s (5×5×5 k-mesh, light settings) and 26 s (3×3×3 k-mesh, spin-polarised) on 4 vCPUs (Intel Xeon).", "r²SCAN single point, 11 runs: from 8 s (29 atoms, 6×6×6 k-mesh) to 3.3 min (58 atoms, 64 k-points, spin-polarised, light settings) on 16 vCPUs, summing to 8.6 min.", "r²SCAN relaxation, 2 runs (29 atoms, 5×5×5 k-mesh): 20 s (5 steps) and 30 s (spin-polarised, 4 steps) on 16 vCPUs (Intel Xeon).", "r²SCAN single point with band energies (29 atoms, 6×6×6 k-mesh, bands at 29 k-points, spin-polarised): 20 s on 16 vCPUs (AMD EPYC).", "Together these used 2.7 vCPU-hours."]}}